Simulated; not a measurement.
{"conductor": "MoP (WC type)", "space_group": "P-6m2 (187)", "shape": "a free-standing (0001) film with both faces ending in Mo", "atoms_in_the_bare_cut's_repeat": "Mo4P3", "nominal_thickness_nm_at_r²SCAN's_lattice": 1.11, "series": ["The (0001) films of MoP (WC type) with both faces ending in Mo", "Conductors' bare films of about 1.15 nm in thickness"], "about": "The ballistic conductance counts the channels that are open along the current, with the atoms at rest. It's the most that this perfect periodic structure could pass, with ideal contacts, and isn't a resistivity: a real line conducts far less once it's longer than a mean free path, and roughness can scatter its surface's states most.", "method": "Plane-wave PAW DFT in VASP, in r²SCAN, PBEsol, RPBE and PBEsol+SOC, at 450 eV, with the datasets P and Mo_pv, about 15 Å of vacuum and no dipole correction. The structure is r²SCAN's, and in PBEsol and RPBE it's scaled evenly to that method's own bulk volume, without being relaxed again. PBEsol+SOC adds spin–orbit coupling to PBEsol's converged potential, without further self-consistency. The self-consistent run, which gives the work function, has a Gaussian smearing of 0.06 eV, and k-points that span 60 Å or more. In its fixed potential we took the bands and their slopes at 800 k-points in r²SCAN, on a mesh that is 3 times as fine near the Fermi level. Our own script then continued each level linearly across its cell of that mesh, found the chemical potential at 300 K, and averaged the number of open channels over the electrons' energies. The bulk's values are calculated likewise, along the same direction. The nominal thickness is that of a layer that holds the conductor's atoms at the bulk's mean volume for an atom. The excess energy is at 0 K, over as much of the bulk crystal as its atoms make, with the rest as Mo metal. That is a lower bound, as the conductor may form a richer compound before it can stand beside that element. 1 fΩ m² is 10⁻¹⁵ Ω m², and one quantum is 77.5 µS.", "structure_found_by": "It's a flat cut through the crystal. It keeps r²SCAN's bulk lattice along its plane, in the shortest repeat. PBEsol relaxed all its atoms, both as cut and from a shaken start with no symmetry. The shaken one ended no lower, to within 4 meV, so r²SCAN then relaxed the other. Longer repeats and other packings weren't searched, so it needn't be the lowest form, and a real film might reconstruct or break up. r²SCAN's relaxation has 0.1 eV of smearing, and k-points that span 40 Å or more. With those it also tried a start with parallel moments and one with mixed signs. No moment of 0.1 μB stayed that lowers the cell by 3 meV, so the final runs start with no spin.", "tests": "Our sums gave free electrons' exact conductance within 1% in one, two and three dimensions, but they can miscount at a node or a small gap, usually upwards, unless the mesh there is very fine. Several metals' bulk conductances are within about 1% of those that a second code, our DFT code, gave by another method, and CoSi's and CuAl2's within 3%. A finer mesh moved most tested bulks' by at most about 1%. In seven films, of Cu, Ru, Mo, NiAl, MoP, CoSi and NbAs, a cutoff of 600 eV, 5 Å more vacuum, denser k-points or a finer mesh for the bands moved r²SCAN's conductance by at most 1.1%, its excess energy by 0.4% and its work function by 0.03 eV (0.7%). ", "lab_check": "The conductance hasn't been checked against measurements. The work functions missed our check, on 24 clean faces of ten elements, in films of 1.5 nm or more, against Derry, Kern and Worth's recommended values (as arXiv:1902.07811 quotes them). On average r²SCAN's were 0.28 eV (5.9%) off, PBEsol's 0.20 eV (4.2%) and RPBE's 0.41 eV (8.7%), mostly too low, where our mark was 5%. Their changes between faces were 38 to 43% off, against a mark of 35%, though about 89% had the right sign.", "results": {"r²SCAN": {"ballistic_conductance_along": {"[11-20]": {"in_quanta_of_2e2_over_h_per_nm_of_width": 8.05, "per_area_of_the_cross_section_per_fOhm_m2": 0.561, "the_bulk's_per_fOhm_m2": 0.6, "over_the_bulk's": 0.935, "quanta_with_the_chemical_potential_shifted_by_eV": {"-0.2": 11.5, "-0.1": 10.2, "+0.1": 6.53, "+0.2": 8.21}, "conductivity_over_the_bulk's_if_all_states_had_one_lifetime": 0.459}, "[1-100]": {"in_quanta_of_2e2_over_h_per_nm_of_width": 8.17, "per_area_of_the_cross_section_per_fOhm_m2": 0.568, "the_bulk's_per_fOhm_m2": 0.593, "over_the_bulk's": 0.958, "quanta_with_the_chemical_potential_shifted_by_eV": {"-0.2": 11.7, "-0.1": 10.5, "+0.1": 6.64, "+0.2": 8.32}, "conductivity_over_the_bulk's_if_all_states_had_one_lifetime": 0.459}}, "density_of_states_at_the_chemical_potential_per_eV_and_atom_of_the_conductor": 0.798, "the_bulk's_density_of_states": 0.369, "work_function_eV": 4.13, "excess_energy_eV_per_atom": 0.543, "excess_energy_per_nominal_surface_J_m2": 3.36}, "PBEsol": {"lengths_scaled_by": 0.993, "ballistic_conductance_along": {"[11-20]": {"in_quanta_of_2e2_over_h_per_nm_of_width": 9.67, "per_area_of_the_cross_section_per_fOhm_m2": 0.678, "the_bulk's_per_fOhm_m2": 0.628, "over_the_bulk's": 1.08, "quanta_with_the_chemical_potential_shifted_by_eV": {"-0.2": 11.8, "-0.1": 11.3, "+0.1": 9.08, "+0.2": 9.13}, "conductivity_over_the_bulk's_if_all_states_had_one_lifetime": 0.548}, "[1-100]": {"in_quanta_of_2e2_over_h_per_nm_of_width": 9.77, "per_area_of_the_cross_section_per_fOhm_m2": 0.685, "the_bulk's_per_fOhm_m2": 0.62, "over_the_bulk's": 1.1, "quanta_with_the_chemical_potential_shifted_by_eV": {"-0.2": 12.0, "-0.1": 11.5, "+0.1": 9.22, "+0.2": 9.17}, "conductivity_over_the_bulk's_if_all_states_had_one_lifetime": 0.548}}, "density_of_states_at_the_chemical_potential_per_eV_and_atom_of_the_conductor": 0.909, "the_bulk's_density_of_states": 0.384, "work_function_eV": 4.15, "excess_energy_eV_per_atom": 0.562, "excess_energy_per_nominal_surface_J_m2": 3.53}, "RPBE": {"lengths_scaled_by": 1.0061, "ballistic_conductance_along": {"[11-20]": {"in_quanta_of_2e2_over_h_per_nm_of_width": 9.18, "per_area_of_the_cross_section_per_fOhm_m2": 0.635, "the_bulk's_per_fOhm_m2": 0.604, "over_the_bulk's": 1.05, "quanta_with_the_chemical_potential_shifted_by_eV": {"-0.2": 11.7, "-0.1": 11.1, "+0.1": 8.42, "+0.2": 8.8}, "conductivity_over_the_bulk's_if_all_states_had_one_lifetime": 0.541}, "[1-100]": {"in_quanta_of_2e2_over_h_per_nm_of_width": 9.28, "per_area_of_the_cross_section_per_fOhm_m2": 0.642, "the_bulk's_per_fOhm_m2": 0.597, "over_the_bulk's": 1.08, "quanta_with_the_chemical_potential_shifted_by_eV": {"-0.2": 11.9, "-0.1": 11.3, "+0.1": 8.55, "+0.2": 8.84}, "conductivity_over_the_bulk's_if_all_states_had_one_lifetime": 0.541}}, "density_of_states_at_the_chemical_potential_per_eV_and_atom_of_the_conductor": 0.913, "the_bulk's_density_of_states": 0.408, "work_function_eV": 3.91, "excess_energy_eV_per_atom": 0.484, "excess_energy_per_nominal_surface_J_m2": 2.96}, "PBEsol+SOC": {"lengths_scaled_by": 0.993, "ballistic_conductance_along": {"[11-20]": {"in_quanta_of_2e2_over_h_per_nm_of_width": 9.66, "per_area_of_the_cross_section_per_fOhm_m2": 0.677, "the_bulk's_per_fOhm_m2": 0.627, "over_the_bulk's": 1.08, "quanta_with_the_chemical_potential_shifted_by_eV": {"-0.2": 11.7, "-0.1": 11.1, "+0.1": 8.71, "+0.2": 9.1}, "conductivity_over_the_bulk's_if_all_states_had_one_lifetime": 0.529}, "[1-100]": {"in_quanta_of_2e2_over_h_per_nm_of_width": 9.74, "per_area_of_the_cross_section_per_fOhm_m2": 0.683, "the_bulk's_per_fOhm_m2": 0.619, "over_the_bulk's": 1.1, "quanta_with_the_chemical_potential_shifted_by_eV": {"-0.2": 11.9, "-0.1": 11.3, "+0.1": 8.82, "+0.2": 9.12}, "conductivity_over_the_bulk's_if_all_states_had_one_lifetime": 0.529}}, "density_of_states_at_the_chemical_potential_per_eV_and_atom_of_the_conductor": 0.916, "the_bulk's_density_of_states": 0.385}}, "agreement_on_the_conductance_per_area": {"[11-20]": {"range_across_methods_as_percent_of_their_mean": 18, "it_is": "above the bulk's in some methods, and below it in others"}, "[1-100]": {"range_across_methods_as_percent_of_their_mean": 18, "it_is": "above the bulk's in some methods, and below it in others"}}, "inside_the_film": {"about": "In r²SCAN. The shares of the conductance along [11-20] weigh each state by its projections on the atoms' spheres, which favour d orbitals.", "layers": 7, "spacings_of_the_top_layers_in_the_bulk_and_here_A": [[1.59, 1.405], [1.59, 1.682], [1.59, 1.597]], "percent_of_the_conductance_by_layer_from_the_top": [["Mo", 23.6], ["P", 1.0], ["Mo", 24.7], ["P", 1.4], ["Mo", 24.7], ["P", 1.0], ["Mo", 23.6]]}, "structure_in_r²SCAN": {"repeat_A": [[3.2359, 0.0, 0.0], [1.618, 2.8024, 0.0]], "currents'_directions": {"[11-20]": [1.0, 0.0, 0.0], "[1-100]": [0.0, -1.0, 0.0]}, "atoms_A": [["Mo", 0.0, 0.0, 7.566], ["P", 1.618, 0.934, 8.971], ["Mo", 0.0, 0.0, 10.653], ["P", 1.618, 0.934, 12.25], ["Mo", 0.0, 0.0, 13.847], ["P", 1.618, 0.934, 15.529], ["Mo", 0.0, 0.0, 16.934]]}, "run_times": ["r²SCAN relaxation of a bulk crystal, in VASP, 4 runs (1 to 2 atoms): 13 to 80 s each on 16 vCPUs (AMD EPYC).", "r²SCAN bands of a bulk crystal, in VASP (2 atoms): 307 s on 16 vCPUs (AMD EPYC).", "PBEsol relaxation of a bulk crystal, in VASP, 4 runs (1 to 2 atoms): 6 to 25 s each on 16 vCPUs (AMD EPYC).", "PBEsol bands of a bulk crystal, in VASP (2 atoms): 85 s on 16 vCPUs (Intel Xeon).", "RPBE relaxation of a bulk crystal, in VASP, 4 runs (1 to 2 atoms): 9 to 28 s each on 16 vCPUs (AMD EPYC).", "RPBE bands of a bulk crystal, in VASP (2 atoms): 112 s on 16 vCPUs (AMD EPYC).", "PBEsol bands with spin–orbit coupling of a bulk crystal, in VASP (2 atoms): 344 s on 16 vCPUs (AMD EPYC).", "PBEsol relaxation of a film, in VASP, 2 runs (7 atoms): 73 to 225 s each on 16 vCPUs (AMD EPYC).", "r²SCAN relaxation of a film, in VASP (7 atoms): 235 s on 16 vCPUs (AMD EPYC).", "r²SCAN single point of a film, in VASP, 2 runs (7 atoms): 196 to 279 s each on 16 vCPUs (Intel Xeon).", "r²SCAN bands of a film, in VASP (7 atoms): 2,061 s on 16 vCPUs (Intel Xeon).", "r²SCAN single point of a bulk crystal, in VASP, 2 runs (1 to 2 atoms): 17 to 59 s each on 16 vCPUs (AMD EPYC, Intel Xeon).", "PBEsol bands of a film, in VASP (7 atoms): 1,219 s on 16 vCPUs (Intel Xeon).", "PBEsol single point of a bulk crystal, in VASP, 2 runs (1 to 2 atoms): 12 to 16 s each on 16 vCPUs (AMD EPYC, Intel Xeon).", "RPBE bands of a film, in VASP (7 atoms): 852 s on 16 vCPUs (Intel Xeon).", "RPBE single point of a bulk crystal, in VASP, 2 runs (1 to 2 atoms): 9 to 16 s each on 16 vCPUs (AMD EPYC).", "PBEsol bands with spin–orbit coupling of a film, in VASP (7 atoms): 6,051 s on 16 vCPUs (Intel Xeon)."]}